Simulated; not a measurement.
{"formula": "FeAsS", "space_group": "P2_1/c", "property": "point defect", "of": {"defect": "S vacancy"}, "method": {"name": "HSE06 supercell at one k-point, with the atoms held where r²SCAN left them after a search in PBEsol, and corrected for its size", "program": "VASP 6.6.1, with our DFT code for the band gap and the permittivities, and pydefect 0.10.1 for the correction", "known_error": "Seven anion vacancies' levels were 0.5 eV from measured ones on average."}, "notes": ["Charges from +2 to −2 were calculated, in a supercell of 72 atoms whose images lie 10.7 Å apart. There, at one mean-value k-point, away from Γ, VASP relaxed 16 defect structures with PBEsol, and then, with r²SCAN, the best at each charge that the defect held. A relaxation stops, often at its first step in the second functional, once it is predicted to gain under 4 meV more in the first or 8 meV in the second, and that gain is counted. One that runs out of steps may have up to 50 meV left. The size correction (after Kumagai and Oba) uses a static permittivity of 29 to 33 by axis.", "Each charge's spin was chosen at a k-point that splits degenerate levels, and in PBEsol unless another came close there, so a higher one may be the true one.", "HSE06 may make the gap of a non-magnetic compound of Fe far too wide, as it does pyrite's by over 1 eV, so levels may lie nearer one edge or both than is given."], "caution": "Some of these results are doubtful; see the notes after them.", "structure": {"cell": {"a": 5.697, "b": 5.643, "c": 5.714, "beta": 111.72}, "sites": [["Fe", "4e", 0.2126, 0.0087, 0.2038], ["As", "4e", 0.3527, 0.6304, 0.1288], ["S", "4e", 0.1523, 0.1304, 0.8225]], "relaxed_in": "r²SCAN", "starting_structure": "a measured one from the Crystallography Open Database"}, "values": {"host_band_gap_eV": 1.28}, "ground_state": {"method": "r²SCAN", "program": "our DFT code", "energy_above_hull_meV_per_atom": 5, "magnetic_order": "none"}, "notes_on_the_results": {"notes": ["VASP then ran HSE06 on four of the defect's structures and on the perfect cell, with the atoms held. Those are the states that were stable in r²SCAN or might become so, and the hybrid hasn't tested any other charge. The valence-band top is the perfect cell's highest level, moved by r²SCAN's step from its k-point to the true top, and the gap of 1.3 eV is HSE06's by our DFT code.", "As the Fermi level rises through the gap, the defect's charge seems to go from +1 to −1. (+1/−1) isn't settled, and came out 1.01 eV above the valence-band top and 0.27 eV below the conduction-band bottom. It takes more than one electron at once, but there the charge 0 lies 0.06 eV higher, so near that a negative U isn't shown.", "Counting from the valence-band top, the study from r²SCAN's energies, in the same gap, has (+1/0) at 0.60 eV; (0/−1) at 0.75 eV; (−1/−2) at 1.19 eV.", "At a charge of −1, with one unpaired electron, its 3 nearest Fe (at first 2.17 to 2.21 Å away) move about 0.1 Å outwards, and its nearest As (at first 2.37 Å away) moves about 0.3 Å inwards. At a charge of +1, with three unpaired electrons, its 3 nearest Fe (at first 2.17 to 2.21 Å away) move about 0.15 Å outwards, and its nearest As (at first 2.37 Å away) moves about 0.1 Å outwards.", "At a charge of 0, HSE06 leaves a force of 1.4 eV/Å, net of any in the perfect cell, on an atom of a localised state that misses being stable by 0.06 eV, so that state might gain up to some tenths of an eV by relaxing.", "At a charge of +1 and −1 the host's own atoms have taken moments in the hybrid, which the runs without spin lack. That can make it far too stable, so these levels and energies can't be trusted.", "The remaining notes are on the crystal's structure and ground state.", "At its size, the gap in r²SCAN is typically 20 to 40% too narrow, by our tests, and can be under half the real one."]}, "run_times": {"this_property": ["Our DFT code, r²SCAN single point (12 atoms, 48 k-points): 8 s on 4 vCPUs (AMD EPYC).", "Our DFT code, HSE06 single point with band energies (12 atoms, 96 k-points, bands at 7 k-points): 3.3 min on 16 vCPUs (AMD EPYC).", "Our DFT code, HSE06 single point (12 atoms, 96 k-points): 1.8 min on 16 vCPUs (AMD EPYC).", "Our DFT code, r²SCAN single point with band energies (12 atoms, 5×5×5 k-mesh, bands at 4 k-points): 16 s on 4 vCPUs (AMD EPYC).", "Our DFT code, r²SCAN DFPT Γ-point phonons, permittivity and Born charges with their ground state (12 atoms, 150 k-points, further k-points of its own for the field's response): 57 s on 16 vCPUs (AMD EPYC).", "pydefect, finite-size charge corrections, 18 runs: 2 to 4 s each on 4 vCPUs, summing to 49 s.", "Its runs, timed or not, include those on the perfect crystal, and the semilocal search for the defect's structures."]}}